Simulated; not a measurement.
{"formula": "Na4CoAuO5", "space_group": "Cmcm", "property": "orbital make-up of the electronic states", "method": {"name": "r²SCAN+U (U = 2.3 eV on Co), with Löwdin's projections of the states", "program": "our DFT code", "known_error": "In our tests on eleven compounds of Cr to Ni, VASP's U, which acts on other orbitals than our DFT code's, gave the d states 1 to 9 points more of the valence edge, in one made the lowest empty state another band's, and moved the d states' centre up by up to 0.4 eV and the anion's p down by up to 0.6 in the five where those were compared, while another choice of orbitals often changes a share by 10 to 60% of itself."}, "notes": ["Our DFT code projects the states on free atoms' orbitals, made orthogonal by Löwdin's method, and our own script averages over energy, so counts and shares are approximate.", "A shell's centre is the mean energy of the middle 80% of its filled states, over all its element's atoms, and its marks are the means around their 10% and 90% points. Its count includes its share of the bonds, so a formally empty shell has one too.", "What a shell has below the lowest energy that is counted, as in the 2s bands of N, O and F, is left out, so its count can be short.", "Energies are from the valence-band top, and states are counted down to −12 eV. A shell may have gaps between its marks, so its centre is a mean and needn't be a level. Weight in a distant band can pull a mark far out, and the centre too.", "The U lowers the filled states of the shell that it acts on and raises the empty ones, so these figures depend on its size.", "The shares of the highest filled and the lowest empty state are means over any states that are degenerate with them. Those within 0.3 eV can differ, since a flatter band nearby can outweigh that state.", "The rest of the states lies in shells that aren't named, such as most elements' outer s, or in no orbital, as between the atoms. Most metals' empty p shells aren't projected on, so their neighbours' counts and shares take in part of that weight.", "These states are calculated without spin–orbit coupling, which would split Au 5d.", "The remaining notes are on the crystal's structure and ground state.", "In our tests on oxides, the gap in r²SCAN with a U missed measured ones by 0.5 eV on average, and was about as often too wide as too narrow.", "r²SCAN+U can choose the wrong magnetic order, or give one to a crystal that really has none."], "caution": "The crystal's structure or ground state is in some doubt; see the notes after the results.", "structure": {"cell": {"a": 9.44, "b": 5.772, "c": 10.445}, "sites": [["Na", "8e", 0.3298, 0, 0], ["Na", "8g", 0.1857, 0.1741, 0.25], ["Co", "4c", 0, 0.7287, 0.25], ["Au", "4a", 0, 0, 0], ["O", "4c", 0, 0.4256, 0.25], ["O", "16h", 0.1399, 0.1529, 0.6169]], "relaxed_in": "r²SCAN+U (U = 2.3 eV on Co)", "starting_structure": "a measured one from the Crystallography Open Database"}, "values": {"filled_shells": {"Co 3d": {"electrons_per_atom": 6.9, "centre_eV": -3.84, "lower_mark_eV": -6.0, "upper_mark_eV": -0.7}, "Au 5d": {"electrons_per_atom": 8.8, "centre_eV": -4.03, "lower_mark_eV": -6.0, "upper_mark_eV": -0.8}, "O 2p": {"electrons_per_atom": 5.1, "centre_eV": -2.15, "lower_mark_eV": -5.3, "upper_mark_eV": -0.3}}, "shares_within_0.3_eV_of_the_valence_band_top_percent": {"O 2p": 75, "Au 5d": 12, "Co 3d": 10, "the rest": 3}, "shares_within_0.3_eV_of_the_conduction_band_bottom_percent": {"Co 3d": 57, "O 2p": 30, "Au 5d": 8, "the rest": 6}, "shares_of_the_highest_filled_state_percent": {"O 2p": 78, "Au 5d": 13, "Co 3d": 8, "the rest": 2}, "shares_of_the_lowest_empty_state_percent": {"Co 3d": 72, "O 2p": 21, "the rest": 6}}, "ground_state": {"method": "r²SCAN+U", "program": "our DFT code", "energy_above_hull_meV_per_atom": 12, "magnetic_order": "antiferromagnetic"}, "notes_on_the_results": {"notes": ["The remaining notes are on the crystal's structure and ground state.", "The electrons with a U may settle in several states, and this is the lowest that a search found in this cell."]}, "run_times": {"this_property": ["Our DFT code, r²SCAN+U single point with density of states (22 atoms, 75 k-points, 726-point k-mesh for the density of states, spin-polarised): 1.9 min on 16 vCPUs (AMD EPYC)."]}}